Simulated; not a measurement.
{"formula": "Ta4Nb3Rh", "space_group": "P4/mmm", "property": "relaxed structure and formation energy", "method": {"name": "r²SCAN", "program": "dft", "known_error": "On alloys and other crystals with few anions or none in our tests, it missed measured formation enthalpies by 0.05 eV per atom and volumes by 1.5% on average. Its competing phases and elements may have used any of our builds. Put on one zero, their energies agreed within 0.13 meV per atom in nine of ten, but about one magnetic run in fifty ended in another state."}, "notes": ["A learned potential took the relaxation's first steps, and DFT finished it. No distortion of lower symmetry was looked for, except any that an order of spins or orbitals brings, so the crystal may be unstable against one.", "The values with spin–orbit coupling rest on a further run, with no atom moved. All the others leave it out.", "The hull is built from a list of measured and predicted phases of these elements, in the same method. Most of those were relaxed by a learned potential and then loosely by DFT, which in a few left the potential's cell as it was.", "In our tests the cohesive energies of 22 transition metals missed by 0.4 eV per atom on average, and a compound carries its elements' errors in proportion.", "The states at the Fermi level are averaged over about 0.1 eV.", "A label such as Ta1 counts that element's sites, in the structure's order.", "The formation energy is relative to bcc Ta, bcc Nb and fcc Rh.", "Our list of phases has no other structure of this formula, so none was compared."], "values": {"formation_energy_eV_per_atom": -0.147, "energy_above_hull_meV_per_atom": 56, "cohesive_energy_eV_per_atom": 7.22, "band_gap_eV": 0.0, "states_at_fermi_level_per_eV_per_atom": 1.0, "unenhanced_sommerfeld_coefficient_mJ_per_K2_per_mol_of_atoms": 2.36, "density_g_per_cm3": 13.16, "volume_Å3_per_atom": 17.44, "magnetic_order": "none", "formation_energy_with_spin_orbit_eV_per_atom": -0.152, "band_gap_with_spin_orbit_eV": 0.0, "states_at_fermi_level_with_spin_orbit_per_eV_per_atom": 1.02, "dimensions_of_bonding": 3, "is_polar": false, "nearest_neighbours_Å": {"Ta–Rh": 2.79, "Ta–Nb": 2.83}, "neighbours": {"Ta1": "8 Nb (4 at 2.83 and 4 at 2.87 Å) and 6 Ta (5 at 3.27 and 1 at 3.39 Å)", "Ta2": "4 Rh at 2.79 Å, 4 Nb at 2.84 Å and 6 Ta (1 at 3.11 and 5 at 3.27 Å)", "Nb1": "8 Ta at 2.87 Å and 6 Nb (4 at 3.27 and 2 at 3.32 Å)", "Nb2": "8 Ta (4 at 2.83 and 4 at 2.84 Å), 1 Rh at 3.20 Å and 5 Nb (4 at 3.27 and 1 at 3.32 Å)", "Rh": "8 Ta at 2.79 Å, 2 Nb at 3.20 Å and 4 Rh at 3.27 Å"}, "lowest_mixture_of_other_formulas": [{"formula": "Ta4Nb4Rh", "space_group": "I4/mmm", "share_of_atoms": 0.818, "formation_energy_eV_per_atom": -0.186, "structure_is_from": "Alexandria"}, {"formula": "Ta3Rh", "space_group": "Pm-3n", "share_of_atoms": 0.091, "formation_energy_eV_per_atom": -0.364, "structure_is_by_analogy": true}, {"formula": "Ta6NbRh", "space_group": "Amm2", "share_of_atoms": 0.091, "formation_energy_eV_per_atom": -0.191, "structure_is_from": "Alexandria"}], "energy_above_that_mixture_meV_per_atom": 56}, "structure": {"cell": {"a": 3.27, "c": 13.046}, "sites": [["Ta", "2g", 0, 0, 0.13], ["Ta", "2g", 0, 0, 0.3807], ["Nb", "1c", 0.5, 0.5, 0], ["Nb", "2h", 0.5, 0.5, 0.2547], ["Rh", "1d", 0.5, 0.5, 0.5]], "relaxed_in": "r²SCAN", "before_relaxation": {"source": "a calculated one from the Alexandria database", "space_group": "P4/mmm", "cell": {"a": 3.292, "c": 13.085}, "sites": [["Ta", "2g", 0, 0, 0.1293], ["Ta", "2g", 0, 0, 0.38], ["Nb", "1c", 0.5, 0.5, 0], ["Nb", "2h", 0.5, 0.5, 0.2546], ["Rh", "1d", 0.5, 0.5, 0.5]]}}, "notes_on_the_results": {"notes": ["No lower state came from starting with parallel or opposed spins."]}, "run_times": {"relaxation_and_ground_state": ["The learned potential PET-MAD, first guess at the structure, which DFT may not use (8 atoms): 10 s on 4 vCPUs (AMD EPYC).", "r²SCAN single point, 18 runs: from 9 s (8 atoms, 256 k-points, light settings) to 28 s (16 atoms, 128 k-points, spin-polarised, light settings) on 4 vCPUs (AMD EPYC), summing to 5.1 min.", "r²SCAN single point (16 atoms, 128 k-points, spin-polarised, light settings): 12 s on 16 vCPUs (AMD EPYC).", "r²SCAN relaxation (8 atoms, 256 k-points, 6 steps): 18 s on 4 vCPUs (AMD EPYC).", "r²SCAN single point with band energies (8 atoms, 288 k-points, bands at 169 k-points): 24 s on 4 vCPUs (AMD EPYC).", "r²SCAN single point with density of states (8 atoms, 243 k-points, 1,944-point k-mesh for the density of states): 18 s on 4 vCPUs (AMD EPYC).", "r²SCAN+SOC single point with density of states (8 atoms, 243 k-points, 1,944-point k-mesh for the density of states): 25 s on 16 vCPUs (AMD EPYC).", "Together these used 35 vCPU-minutes."]}}